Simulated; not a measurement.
{"formula": "Zr8Co3Au", "space_group": "C222", "property": "Mössbauer parameters", "of": {"nucleus": "197Au"}, "method": {"name": "r²SCAN", "program": "dft", "known_error": "Those of linear gold(I) were 11 to 38% too small, and those of square-planar gold(III) up to 1.9 mm/s off, most of all where the measured one is near zero. These runs use the DFT code's usual PAW data, as the ground state did."}, "notes": ["The hyperfine field rests on the calculated magnetic order, leaves out its orbital and dipolar parts, which can be as large, and isn't given as a value. It has hardly been tested at this nucleus, and may be several times off.", "Spin–orbit coupling is left out, which can move the gradients at and beside Au. In our tests it moved some heavy elements' by next to nothing, and Bi's in Bi₂Se₃ by over half.", "The gradients are those of the magnetic state, whose order, uneven filling of the orbitals or slight distortion can give a site a gradient or an asymmetry that the structure's symmetry forbids.", "Where the asymmetry is near 1, the signs and Vzz's axis say little.", "The line was fitted to shifts from −1.47 to +2.45 mm/s, so one outside that range may be further off.", "The remaining notes are on the crystal's structure and ground state.", "r²SCAN puts the magnetic metals Cr, Fe and Co too low in energy beside many of their compounds, so one that has been made can seem unstable, most of all where that element is among its competing phases.", "r²SCAN can give a metal moments that are too large, or that the real one lacks, and can choose the wrong order."], "caution": "The crystal's structure or ground state is in some doubt; see the notes after the results.", "structure": {"cell": {"a": 5.492, "b": 9.151, "c": 9.171}, "sites": [["Zr", "4k", 0.25, 0.25, 0.591], ["Zr", "4k", 0.25, 0.25, 0.9214], ["Zr", "8l", 0.2445, 0.4188, 0.2353], ["Co", "2a", 0, 0, 0], ["Co", "2b", 0, 0.5, 0], ["Co", "2c", 0.5, 0, 0.5], ["Au", "2d", 0, 0, 0.5]], "relaxed_in": "r²SCAN", "starting_structure": "a calculated one, made by putting other elements into a structure from the Materials Project or the Crystallography Open Database and relaxing it with the learned potential PET-OMat"}, "values": {"sites": {"Au": {"isomer_shift_mm_per_s": null, "quadrupole_splitting_mm_per_s": 0.98, "Vzz_1e21_V_per_m2": 8.02, "asymmetry": 0.98, "contact_hyperfine_field_T": null}}}, "ground_state": {"method": "r²SCAN", "program": "dft", "energy_above_hull_meV_per_atom": 74, "magnetic_order": "ferrimagnetic", "kind_of_order_is_decided_in_this_method": false}, "notes_on_the_results": {"notes": ["The parameters are for atoms at rest. Velocities are for the γ ray of 77.3 keV. The splitting has the sign of eQVzz, for the ground level's tabulated quadrupole moment Q of +547 mb (Stone, IAEA, INDC(NDS)-0833, 2021).", "At Au the isomer shift comes out as +7.34 mm/s.", "At Au the asymmetry is so near 1 that the quadrupole splitting and Vzz have no sign.", "At Au the calculation gives a contact hyperfine field of +10.0 T, counted as positive along the crystal's net spin moment.", "By Löwdin's projections in the DFT code, Au's d orbitals hold 9.44 electrons, and dxy + dx²−y² − (dxz + dyz)/2 − dz² is 0.00, with z along the axis of Vzz. These counts move charge from anions to cations, so they compare only between sites with like neighbours, and to about 0.03 electron. A positive imbalance makes Vzz more positive, but uneven p orbitals, which aren't counted, often outweigh it.", "The isomer shift is against a source in Pt, from the density at the nucleus by a straight line that is fitted to the measured shifts of 12 sites. It misses those by nearly a fifth of their range, so the shift isn't given as a value.", "The remaining notes are on the crystal's structure and ground state.", "The magnetic order is undecided, since the lowest states are too close to rank with confidence."]}, "run_times": {"this_property": ["r²SCAN single point with electric field gradients (12 atoms, 864 k-points, spin-polarised): 3.5 min on 16 vCPUs (Intel Xeon).", "r²SCAN single point with electric field gradients on a coarser k-mesh as a check (12 atoms, 384 k-points, spin-polarised): 9.9 min on 4 vCPUs (Intel Xeon).", "r²SCAN single point (12 atoms, 384 k-points, spin-polarised): 2.8 min on 16 vCPUs (AMD EPYC).", "Together these used 2.3 vCPU-hours."]}}